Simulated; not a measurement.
{"formula": "Sr5Fe5O14", "space_group": "Pmmm", "property": "magnetic moments under pressure", "method": {"name": "r²SCAN+U (U = 2.5 eV on Fe), from cells of slightly less and more volume with the shape and atoms relaxed, at 0 K", "program": "dft", "known_error": "In our tests of r²SCAN on three strongly magnetic metals, the net moment's fall with pressure was within 12% of the measured one in two of them, but three times too small in YFe₂, and in 29 crystals whose d ln m/d ln V was 1 or more, another meta-GGA found no magnetic order in half, and typically differed by a factor of two in the rest."}, "notes": ["The remaining notes are on the crystal's structure and ground state.", "r²SCAN+U can choose the wrong magnetic order, or give one to a crystal that really has none."], "caution": "The crystal's structure or ground state is in some doubt; see the notes after the results.", "values": {"log_moment_slope_with_log_volume": 0.18, "hydrostatic_bulk_modulus_GPa": 151}, "structure": {"cell": {"a": 3.816, "b": 7.755, "c": 19.467}, "sites": [["Sr", "2m", 0, 0.2344, 0], ["Sr", "4u", 0, 0.2447, 0.2008], ["Sr", "4u", 0, 0.2566, 0.3979], ["Fe", "1d", 0.5, 0, 0.5], ["Fe", "1h", 0.5, 0.5, 0.5], ["Fe", "2s", 0.5, 0, 0.1003], ["Fe", "2s", 0.5, 0, 0.3008], ["Fe", "2t", 0.5, 0.5, 0.104], ["Fe", "2t", 0.5, 0.5, 0.2996], ["O", "1b", 0.5, 0, 0], ["O", "1g", 0, 0.5, 0.5], ["O", "2p", 0.5, 0.2372, 0.5], ["O", "2q", 0, 0, 0.0998], ["O", "2q", 0, 0, 0.3014], ["O", "2r", 0, 0.5, 0.0832], ["O", "2r", 0, 0.5, 0.3007], ["O", "2s", 0.5, 0, 0.198], ["O", "2s", 0.5, 0, 0.4055], ["O", "2t", 0.5, 0.5, 0.1999], ["O", "2t", 0.5, 0.5, 0.4018], ["O", "4v", 0.5, 0.2507, 0.3003], ["O", "4v", 0.5, 0.2592, 0.0939]], "relaxed_in": "r²SCAN+U (U = 2.5 eV on Fe)", "starting_structure": "a calculated one from the Materials Project"}, "ground_state": {"method": "r²SCAN+U", "program": "dft", "energy_above_hull_meV_per_atom": 20, "magnetic_order": "ferrimagnetic"}, "notes_on_the_results": {"notes": ["With 2% less and more volume (steps of 0.02 in ln V), and the shape and atoms relaxed, in the same magnetic order, the pressure changes by +3.16 and −2.88 GPa, which is a bulk modulus of 151 GPa. Each 1% of volume changes a by 0.33%, b by 0.30% and c by 0.37%.", "The integral of the spin density's size, which is 0.88 μB per atom, changes by −0.35% when squeezed and by +0.36% when stretched, so d ln m/d ln V is 0.18. The net moment changes by −0.003 and +0.011 μB per formula unit.", "The remaining notes are on the crystal's structure and ground state.", "The crystal comes out as a metal with its U, which suits insulators: a U favours moments, and an order of charges or orbitals that would open a gap can be missed."]}, "run_times": {"this_property": ["r²SCAN+U relaxation in a fixed cell, 6 runs (48 atoms, 160 k-points, spin-polarised): from 3.0 min (4 steps) to 9.0 min (5 steps) on 16 vCPUs (Intel Xeon), summing to 37 min."]}}